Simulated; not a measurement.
{"formula": "BaSnAs2", "space_group": "I-42d", "property": "effective masses", "method": {"name": "r²SCAN+rVV10 without spin–orbit coupling or phonons, as the bare bands' conductivity masses, averaged over each edge's carriers at 300 K", "program": "The DFT code and BoltzTraP2 26.3.1", "known_error": "In our tests against HSE06 with spin–orbit coupling, r²SCAN's mean masses were 8% off for the electrons of 12 semiconductors and 13% off for the holes of nine, which were mostly too light."}, "notes": ["A carrier's mass is the harmonic mean over directions.", "The distance to the next band is the least at one k-point, among the states within 0.1 eV of the edge.", "Spin–orbit coupling on its heavy atoms can change the masses markedly.", "Coordinates of k are in the reciprocal axes of the conventional cell."], "caution": "The crystal's structure or ground state is in some doubt; see the notes after the results.", "structure": {"cell": {"a": 7.686, "c": 8.42}, "sites": [["Ba", "4a", 0, 0, 0], ["Sn", "4b", 0, 0, 0.5], ["As", "8d", 0.3195, 0.25, 0.125]], "relaxed_in": "r²SCAN+rVV10", "starting_structure": "a calculated one from the Alexandria database"}, "values": {"electron_mass_mₑ": 0.45, "electron_masses_by_direction_mₑ": {"in the ab plane": 0.38, "along c": 0.69}, "electron_density_of_states_mass_mₑ": 1.1, "effective_density_of_conduction_states_at_300_K_per_cm3": 2.9e+19, "conduction_bottom_at": "near k = (0.64, 0, 0)", "distance_to_the_next_conduction_band_eV": 0.39, "hole_mass_mₑ": 0.29, "hole_masses_by_direction_mₑ": {"in the ab plane": 0.58, "along c": 0.15}, "hole_density_of_states_mass_mₑ": 0.35, "effective_density_of_valence_states_at_300_K_per_cm3": 5.2e+18, "valence_top_at": "Γ", "distance_to_the_next_valence_band_eV": 1.33}, "ground_state": {"method": "r²SCAN+rVV10", "program": "dft", "energy_above_hull_meV_per_atom": 51, "magnetic_order": "none"}, "notes_on_the_results": {"notes": ["The remaining notes are on the crystal's structure and ground state.", "Another structure of this formula, one from Alexandria in space group C2/c, lies 44 meV per atom below the crystal.", "At its size, the gap in r²SCAN+rVV10 is typically 20 to 40% too narrow, by our tests, and can be under half the real one."]}, "run_times": {"this_property": ["r²SCAN+rVV10 single point with band energies (8 atoms, 5×5×5 k-mesh, bands at 30 k-points): 13 s on 4 vCPUs (AMD EPYC).", "r²SCAN+rVV10 single point with band energies, 5 runs (8 atoms, 5×5×5 k-mesh): from 12 s (bands at 207 k-points) to 24 s (bands at 320 k-points) on 16 vCPUs (AMD EPYC), summing to 91 s.", "BoltzTraP2, band interpolation and Boltzmann transport (8 atoms, 3 bands, 612 irreducible k-points): 13 s on 4 vCPUs (AMD EPYC).", "Together these used 26 vCPU-minutes."]}}